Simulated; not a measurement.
{"title": "The residual resistivity of ZrN (rock salt) with Cu on sites of Zr, 2.9 for each 100 of all its sites, which is 6% of its Zr sites", "composition, at.%": {"Zr": 47.1, "N": 50.0, "Cu": 2.9}, "the perfect crystal": "ZrN (rock salt), Fm-3m (225)", "series": ["The residual resistivity of ZrN (rock salt) with Cu on sites of Zr", "The residual resistivity of ZrN (rock salt) with defects, about 3 for each 100 of all the crystal's sites", "The residual resistivity of nitrides with Cu on sites of the other element, about 3 for each 100 of all the crystal's sites"], "method": "The Kubo–Greenwood formula, summed by our own script on the levels and velocities of plane-wave PAW DFT in VASP 6.6.1, in r²SCAN, PBEsol and LDA, all on structures that PBEsol relaxed at 520 eV on 2×2×2 k-points. Each method has one self-consistent run on each cell, on 8 other inequivalent k-points, at 400 eV, with a Gaussian smearing of 0.1 eV and the PBE PAW datasets N, Cu and Zr_sv. The runs have no spin, and no moments were tried. A periodic cell conducts perfectly by itself, so each one's conductivity, as a mean over directions, was summed with an added scattering rate η of 0.1 to 0.5 eV (a Lorentzian's half width), and fitted to 1/(ρ + aη) + cη. The result is the cells' mean ρ, and the extrapolation is our own. The atoms are at rest, so it leaves out phonons, as well as grain boundaries, surfaces, spin–orbit coupling and localisation beyond the cell.", "structures found by": "Three supercells of different shapes each had 104 Zr and 104 N sites. In each, 6 random Zr atoms were replaced by Cu. Each cell was shaken and relaxed on the learned potential PET-MAD, and PBEsol then relaxed its atoms and its cell. The disorder is frozen in, and wasn't annealed. We didn't calculate whether the crystal would hold so much, or would hold it in this form, so a real film may instead have other defects, clusters or a second phase.", "our tests": "We compared about 680 of our results with about 3 defects for each 100 sites, in PBEsol, with the dilute limit by another method and program, which they needn't match exactly. In hosts with ample carriers, about 530 defects with no spin gave a median of 0.99 times that limit, with four fifths between 0.78 and 1.22 times, and all between 0.3 and 2.5. Another 70 weak scatterers, whose limit is under 5 µΩ·cm, gave 0.8 to 2.3 times, and 34 that were run with spin 0.2 to 1.9. In semimetals and other hosts with few carriers, 46 gave 0.1 to 3.3 times. That leaves out the cases that we call unresolved and ten whose guests lay in another place, and no larger amount was compared. The functionals share these errors, so their spread is no bound on them.", "lab check": "This method narrowly passed its lab check on crystals. r²SCAN (or PBEsol, for three with moments) was off by a factor of 1.32 on average, where our limit for passing is 1.35, against the measured residual resistivities of 21 crystals with 2 to 26% of vacancies or solutes. It gave 0.6 to 1.3 times the measured value, but 3.5 times for one nitride whose perfect crystal is unstable. It put in the right order all ten pairs that differ only in amount, and whose measured values differ by over 20%. None had interstitials or exchanged atoms, and none was of NiAl, TiN, Ru, Mo, Rh or Ir.", "results": {"r²SCAN": {"the residual resistivity, in µΩ·cm": 15.3, "the same from each cell alone, µΩ·cm": [19.9, 12.5, 13.6], "the same from η of 0.2 to 0.6 eV, µΩ·cm": 17.6, "the same for the perfect crystal, which should give zero, µΩ·cm": 0.1, "states at the Fermi level, per eV and atom": 0.3, "the perfect crystal's states there": 0.31}, "PBEsol": {"the residual resistivity, in µΩ·cm": 15.1, "the same from each cell alone, µΩ·cm": [19.4, 12.5, 13.3], "the same from η of 0.2 to 0.6 eV, µΩ·cm": 17.2, "the same for the perfect crystal, which should give zero, µΩ·cm": 0.1, "states at the Fermi level, per eV and atom": 0.31, "the perfect crystal's states there": 0.32}, "LDA": {"the residual resistivity, in µΩ·cm": 15.0, "the same from each cell alone, µΩ·cm": [19.3, 12.5, 13.3], "the same from η of 0.2 to 0.6 eV, µΩ·cm": 17.1, "the same for the perfect crystal, which should give zero, µΩ·cm": 0.1, "states at the Fermi level, per eV and atom": 0.31, "the perfect crystal's states there": 0.32}}, "the methods' range, as % of their mean": 2, "the resistivity over the number of defects for each 100 of all the sites, µΩ·cm": {"r²SCAN": 5.3, "PBEsol": 5.2, "LDA": 5.2}, "each element's rough share of the states at the Fermi level within the atoms' spheres, in r²SCAN, %": {"Zr": 80, "N": 18, "Cu": 2}, "the relaxed cells, in PBEsol": {"density, g/cm³": 7.3, "the perfect crystal's density, g/cm³": 7.4, "swelling over the perfect crystal with as many sites, % by volume (unsure by 0.5 points or more)": -0.2, "the largest principal strain of any cell against the perfect crystal, at equal volumes, % (unsure by up to 2 points)": 0.2, "rms move of the atoms from their sites, Å": 0.12, "shortest and typical distance from an atom of the first element to the nearest of the second, Å": {"Cu–Cu": [2.52, 4.42], "Cu–Zr": [2.77, 2.81], "Cu–N": [1.85, 2.05], "Zr–Zr": [3.1, 3.17], "Zr–N": [2.17, 2.25], "N–N": [3.0, 3.15]}}, "the first cell": {"vectors, Å": [[6.833, -9.115, 6.838], [-11.375, -6.823, 0.005], [4.555, -6.823, -11.378]], "atoms, Å": [["N", -2.27, -18.2, -4.49], ["N", -2.29, -9.08, -9.1], ["N", 6.84, -15.92, -2.34], ["N", 9.13, -13.65, -2.29], ["N", 0.0, -18.27, -2.27], ["N", 2.25, -11.34, -6.81], ["N", 4.55, -9.09, -6.82], ["N", -4.53, -13.64, -6.78], ["N", 0.01, -15.92, -4.6], ["N", 2.27, -13.63, -4.53], ["N", 4.55, -11.37, -4.54], ["N", -4.54, -15.93, -4.55], ["N", 2.35, -15.9, -2.26], ["N", 4.54, -13.64, -2.27], ["N", 6.84, -11.38, -2.28], ["N", -2.3, -15.92, -2.27], ["N", -4.55, -9.08, -6.83], ["N", 4.5, -15.92, 0.01], ["N", 6.84, -13.58, 0.0], ["N", -2.27, -18.2, 0.02], ["N", -2.27, -11.33, -6.82], ["N", 0.0, -9.12, -6.83], ["N", 2.35, -6.81, -6.83], ["N", -6.84, -11.36, -6.82], ["N", -2.27, -13.66, -4.55], ["N", 0.0, -11.35, -4.54], ["N", 2.26, -9.08, -4.61], ["N", 4.55, -6.83, -4.57], ["N", -4.55, -11.37, -4.56], ["N", 0.01, -13.57, -2.26], ["N", 2.27, -11.43, -2.28], ["N", 4.58, -9.09, -2.29], ["N", -4.55, -13.65, -2.29], ["N", 0.0, -15.91, 0.08], ["N", 2.29, -13.65, 0.0], ["N", 4.55, -11.38, 0.0], ["N", -4.54, -15.9, 0.0], ["N", -4.55, -6.81, -4.56], ["N", 4.56, -13.67, 2.27], ["N", 6.83, -11.37, 2.28], ["N", -2.27, -15.91, 2.26], ["N", -2.27, -9.08, -4.55], ["N", 0.01, -6.81, -4.51], ["N", 2.27, -4.55, -4.56], ["N", -6.84, -9.09, -4.56], ["N", -2.26, -11.37, -2.27], ["N", -0.06, -9.06, -2.29], ["N", 2.26, -6.75, -2.3], ["N", -6.84, -11.38, -2.3], ["N", -2.27, -13.64, 0.0], ["N", 0.01, -11.38, 0.0], ["N", 2.27, -9.09, 0.05], ["N", 4.55, -6.82, 0.01], ["N", -4.56, -11.37, 0.02], ["N", -0.01, -13.65, 2.28], ["N", 2.29, -11.37, 2.27], ["N", 4.55, -9.09, 2.28], ["N", -4.55, -13.65, 2.2], ["N", -6.84, -6.81, -2.23], ["N", 2.29, -13.67, 4.57], ["N", 4.57, -11.38, 4.56], ["N", -4.55, -15.98, 4.56], ["N", -4.58, -9.09, -2.27], ["N", -2.27, -6.83, -2.28], ["N", 0.0, -4.57, -2.29], ["N", -9.1, -9.06, -2.27], ["N", -2.27, -9.09, 0.01], ["N", 0.01, -6.82, 0.01], ["N", 2.28, -4.55, 0.02], ["N", -6.83, -9.09, 0.03], ["N", -2.28, -11.37, 2.29], ["N", 0.01, -9.1, 2.27], ["N", 2.29, -6.84, 2.27], ["N", -6.84, -11.36, 2.23], ["N", -2.21, -13.64, 4.57], ["N", 0.0, -11.38, 4.56], ["N", 2.29, -9.1, 4.55], ["N", 4.4, -6.95, 4.55], ["N", 0.13, -18.04, -6.82], ["N", -6.84, -4.54, 0.01], ["N", 6.84, -18.2, -4.54], ["N", 9.12, -15.92, -4.54], ["N", 0.01, -20.48, -4.46], ["N", -4.57, -6.82, 0.02], ["N", -2.27, -4.55, 0.01], ["N", 0.0, -2.26, 0.01], ["N", -9.11, -6.81, -0.04], ["N", -4.56, -9.1, 2.28], ["N", -2.27, -6.82, 2.28], ["N", 0.01, -4.54, 2.28], ["N", -4.55, -15.99, -9.1], ["N", 2.26, -15.93, -6.81], ["N", 4.53, -13.64, -6.82], ["N", 6.75, -11.36, -6.82], ["N", -2.27, -15.85, -6.82], ["N", 2.27, -18.21, -4.54], ["N", 4.55, -15.92, -4.53], ["N", 6.84, -13.65, -4.54], ["N", -2.22, -13.63, -9.1], ["N", -0.02, -11.35, -9.1], ["N", 2.28, -9.08, -9.12], ["N", 4.49, -6.82, -9.12], ["N", -4.56, -11.28, -9.11], ["N", -0.02, -13.64, -6.81], ["Cu", -1.44, -19.03, -6.82], ["Cu", -4.25, -13.98, -8.84], ["Cu", -0.28, -16.26, -2.58], ["Cu", -0.29, -7.08, -6.53], ["Cu", 2.55, -9.42, -2.0], ["Cu", -4.2, -13.97, 4.9], ["Zr", 6.79, -13.6, -6.82], ["Zr", 2.28, -20.5, -4.48], ["Zr", 4.56, -18.2, -4.52], ["Zr", 6.83, -15.92, -4.62], ["Zr", 9.12, -13.64, -4.56], ["Zr", 0.03, -13.64, -9.1], ["Zr", 2.27, -11.36, -9.1], ["Zr", 4.57, -9.06, -9.09], ["Zr", -0.05, -15.87, -6.86], ["Zr", 2.27, -13.64, -6.81], ["Zr", 4.49, -11.37, -6.82], ["Zr", -0.01, -18.22, -4.56], ["Zr", 2.25, -15.92, -4.53], ["Zr", 4.54, -13.65, -4.54], ["Zr", 6.86, -11.38, -4.58], ["Zr", 0.05, -20.55, -2.22], ["Zr", 2.25, -18.11, -2.26], ["Zr", 4.64, -15.91, -2.24], ["Zr", 6.83, -13.68, -2.24], ["Zr", -2.31, -11.36, -9.09], ["Zr", 0.0, -9.05, -9.09], ["Zr", 2.2, -6.81, -9.07], ["Zr", -4.5, -15.97, -6.82], ["Zr", -2.29, -13.58, -6.83], ["Zr", 0.0, -11.39, -6.83], ["Zr", 2.24, -9.05, -6.87], ["Zr", 4.62, -6.83, -6.86], ["Zr", -2.26, -15.96, -4.59], ["Zr", 0.0, -13.65, -4.5], ["Zr", 2.26, -11.33, -4.53], ["Zr", 4.51, -9.09, -4.56], ["Zr", -2.27, -18.21, -2.22], ["Zr", 2.25, -13.72, -2.26], ["Zr", 4.56, -11.38, -2.27], ["Zr", 0.01, -18.18, -0.01], ["Zr", 2.2, -15.92, -0.02], ["Zr", 4.59, -13.67, 0.0], ["Zr", 6.83, -11.32, -0.01], ["Zr", -4.55, -11.37, -6.86], ["Zr", -2.28, -9.08, -6.84], ["Zr", 2.24, -4.58, -6.84], ["Zr", -4.54, -13.66, -4.5], ["Zr", -2.28, -11.35, -4.55], ["Zr", 0.03, -9.08, -4.53], ["Zr", 2.26, -6.84, -4.56], ["Zr", -4.54, -15.93, -2.29], ["Zr", -2.23, -13.66, -2.28], ["Zr", 0.03, -11.28, -2.26], ["Zr", 4.5, -6.84, -2.28], ["Zr", -2.23, -15.91, 0.01], ["Zr", 0.0, -13.66, -0.04], ["Zr", 2.27, -11.37, 0.0], ["Zr", 4.54, -9.1, 0.0], ["Zr", -2.28, -18.2, 2.27], ["Zr", 0.0, -15.92, 2.34], ["Zr", 2.28, -13.67, 2.28], ["Zr", 4.57, -11.39, 2.27], ["Zr", -6.83, -11.38, -4.56], ["Zr", -4.57, -9.08, -4.56], ["Zr", -2.27, -6.81, -4.55], ["Zr", 0.01, -4.56, -4.59], ["Zr", -4.56, -11.36, -2.27], ["Zr", -2.33, -9.09, -2.28], ["Zr", 0.03, -6.85, -2.24], ["Zr", 2.27, -4.5, -2.29], ["Zr", -4.55, -13.66, -0.07], ["Zr", -2.27, -11.37, 0.0], ["Zr", 0.02, -9.1, -0.03], ["Zr", 2.28, -6.84, -0.04], ["Zr", -4.55, -15.88, 2.31], ["Zr", -2.3, -13.63, 2.3], ["Zr", 0.01, -11.38, 2.28], ["Zr", 2.28, -9.09, 2.33], ["Zr", 4.57, -6.8, 2.29], ["Zr", -2.28, -15.92, 4.52], ["Zr", 0.04, -13.65, 4.58], ["Zr", 2.28, -11.4, 4.56], ["Zr", 4.58, -9.12, 4.55], ["Zr", -6.83, -9.09, -2.27], ["Zr", -4.56, -6.82, -2.26], ["Zr", -2.27, -4.54, -2.28], ["Zr", 0.01, -2.3, -2.27], ["Zr", -6.83, -11.37, -0.04], ["Zr", -4.56, -9.09, 0.02], ["Zr", -2.27, -6.82, -0.01], ["Zr", 0.01, -4.54, 0.0], ["Zr", -4.57, -11.4, 2.29], ["Zr", -2.28, -9.11, 2.3], ["Zr", -0.01, -6.82, 2.27], ["Zr", 2.31, -4.6, 2.33], ["Zr", -2.27, -11.39, 4.56], ["Zr", 0.0, -9.1, 4.56], ["Zr", -9.1, -9.06, 0.04], ["Zr", -6.87, -6.81, 0.03], ["Zr", -4.56, -4.54, 0.02], ["Zr", -2.28, -2.27, 0.01], ["Zr", -6.8, -13.64, -11.35], ["Zr", -6.83, -9.14, 2.32]]}, "run_times": ["relaxations with the learned potential PET-MAD, and not DFT, 4 runs (208 atoms): 28 to 87 s each on 4 vCPUs (AMD EPYC).", "PBEsol relaxation, in VASP, 4 runs (208 atoms): 1,912 to 10,043 s each on 32 vCPUs (AMD EPYC, Intel Xeon).", "r²SCAN single point with optical matrix elements, in VASP, 6 runs (208 atoms): 1,809 to 5,498 s each on 32 vCPUs (AMD EPYC, Intel Xeon).", "PBEsol single point with optical matrix elements, in VASP, 6 runs (208 atoms): 1,784 to 5,025 s each on 32 vCPUs (AMD EPYC, Intel Xeon).", "LDA single point with optical matrix elements, in VASP, 6 runs (208 atoms): 1,789 to 4,003 s each on 32 vCPUs (AMD EPYC, Intel Xeon)."]}